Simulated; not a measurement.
{"fragment": "CH3", "formula": "CH3", "face": "hexagonal MoSi₂(10-11)", "about": "Part of a network of reactions for the thermal atomic layer deposition of MoSi2 on itself. The slab was cut from the crystal at rev-vdW-DF2's lattice (a = 4.612, c = 6.600 Å), and is 6.8 Å thick, with its lowest 45% of atoms held and Si outermost. In rev-vdW-DF2 it had the lowest surface energy, by only 0.7%, of 24 endings of 6 low-index faces that aren't polar, each in its smallest cell, at chemical potentials midway between those of the film's equilibria with its two neighbouring solids. In rev-vdW-DF2's tests of this slab with Cl, CO and an adatom, a finer k-mesh than the energies' moved an energy of adsorption by up to 0.02 eV (1.5%), a wider cell (where the site was the same) by 0.02 eV (1.3%), and more held layers by 0.03 eV (2.0%), where the percentages are of those energies' mean size. The solid MoSi2 of a cycle's reactions is the usual form, against which this one's static energy is +0.028 eV an atom in rev-vdW-DF2. The film is taken to be this form of the crystal, though it may grow in another, or be amorphous.", "method": "Plane-wave PAW DFT. rev-vdW-DF2 made the structures and vibrations, from starts that learned potentials proposed, and r²SCAN+rVV10, optB88-vdW and RPBE are single points on those structures. optB88-vdW is close kin to rev-vdW-DF2, so their agreement shows little, and RPBE has no dispersion, so it binds large fragments too weakly. A star marks what is adsorbed. Each fragment is alone in its cell on a clean face, where a film that grows is crowded and rough. Energies are electronic, with no zero-point energy unless they say so. The slab is Mo18Si42, with its lowest 27 atoms held, in a cell of 1.07 nm² by 22.5 Å, with a dipole correction. Its k-mesh is 2×2 shifted for structures and 3×3 for energies, which are extrapolated from a Gaussian smearing of 0.2 eV. Each energy had a search for lower electronic states. rev-vdW-DF2's also tested for a magnet, and the other methods have spin only where it found one. Free molecules and solids were relaxed in rev-vdW-DF2 too, in cells and meshes of their own, and each method has one cutoff for them and the slab. Atoms count as bonded within 1.22 times the sum of their covalent radii plus 0.1 Å, and hollows of different stacking aren't told apart. Wavenumbers are with the slab held still, so by the reduced mass the stretch of a bond to one of its atoms is too low, by up to about half where that atom is much the lighter.", "search": "The learned potential PET-MAD relaxed 32 starts, which were made by docking it at random sites. It then tried 16 changes to the lowest. Another learned potential relaxed 96 more starts. DFT relaxed 3 of the proposed structures.", "known_errors": ["Against 9 binding energies of H, O and small molecules on Ru, Rh and Ir, derived from measurements, the mean absolute error was 0.33 eV (29% of the mean size) in rev-vdW-DF2, 0.49 (43%) in r²SCAN+rVV10, 0.33 (29%) in optB88-vdW and 0.29 (25%) in RPBE. In rev-vdW-DF2, all of them were too strong. RPBE's error is mostly that of NH₃ and two alkanes, which it binds too weakly or not at all. In rev-vdW-DF2, 7 differences between them of over 0.2 eV (0.61 on average) were 25% off, and 100% had the right sign. So rev-vdW-DF2 missed our pass mark (0.2 eV and 25%, with differences under 50% off and 85% right in sign). Trends between faces are barely tested. No measured case had a halogen, a precursor or a large ligand, or was on Mo or a compound.", "A random 75 early fragments were searched again, about three times as hard and from another seed. In rev-vdW-DF2 that found a state over 0.1 eV lower (3% of a mean formation energy) in 6 of them, by at most 0.8 eV. The larger ones among them had had about 50 to 65 starts on PET-MAD, where later ones have 112."], "adsorption_energy_eV": {"reaction": "CH3(g) → CH3*", "unpaired_electrons_in_the_gas": 1, "rev-vdW-DF2": -2.48, "r²SCAN+rVV10": -2.46, "optB88-vdW": -2.43, "RPBE": -2.06, "range": "0.42 eV, 18% of their mean size (0.05 eV without RPBE)", "signs": "agree"}, "formation_energy_eV": {"reaction": "CH4(g) → CH3* + 0.5 H2(g)", "rev-vdW-DF2": -0.02, "r²SCAN+rVV10": -0.11, "optB88-vdW": -0.02, "RPBE": 0.32, "range": "0.43 eV, 366% of their mean size (0.09 eV without RPBE)", "signs": "differ, but only by RPBE's"}, "desorption": {"about": "Whole, by detailed balance with an ideal gas, assuming that every collision sticks with no barrier, on 15 sites a nm². It may react sooner. The adsorbate's atoms vibrate harmonically on a rigid slab, with imaginary modes and those under 50 cm⁻¹ raised to that, which understates the entropy of what is loosely bound.", "°C": [200, 300, 400], "rev-vdW-DF2_zero_point_change_on_adsorbing_eV": 0.16, "free_energy_of_adsorption_at_10_Pa_eV": {"rev-vdW-DF2": [-1.24, -1.0, -0.77], "r²SCAN+rVV10": [-1.21, -0.98, -0.74], "optB88-vdW": [-1.19, -0.95, -0.72], "RPBE": [-0.81, -0.58, -0.34]}, "log10_rate_constant_per_s": {"rev-vdW-DF2": [-8.9, -4.5, -1.5], "r²SCAN+rVV10": [-8.6, -4.3, -1.3], "optB88-vdW": [-8.3, -4.1, -1.1], "RPBE": [-4.3, -0.8, 1.7], "range": [4.6, 3.7, 3.2], "range_without_RPBE": [0.6, 0.4, 0.4]}}, "in_rev-vdW-DF2": {"bonded": "C to 1 Si", "bonds_to_the_slab_Å": {"C1–Si(s)": [1.9]}, "own_bonds_Å": {"C1–H2": 1.1, "C1–H3": 1.1, "C1–H4": 1.1}, "bader_charge_e": -0.61, "bader_charges_e": {"C1": -0.71, "H2": 0.03, "H3": 0.03, "H4": 0.03}, "work_function_eV": {"clean": 5.07, "with_it": 4.71}, "largest_move_of_a_slab_atom_Å": 0.4, "wavenumbers_cm-1": "114 121 143 525 733 737 1215 1391 1391 2937 3014 3025", "poses_and_their_eV_above_it_on_the_structures_mesh": [["C to 1 Si", 0.0], ["C to 1 Si", 0.09], ["C to 1 Si; H to 1 Mo", 0.13]], "structure_Å": "C1 0.00 0.00 1.80; H2 -0.71 0.67 2.30; H3 1.00 0.16 2.23; H4 -0.31 -1.04 1.98; Si(s) -0.03 0.45 -0.05"}, "run_times": ["a search for a fragment's poses with the learned potential PET-MAD (64 atoms): 177 s on 16 vCPUs (AMD EPYC).", "relaxations with a learned potential, and not DFT (64 atoms): 11 s on one shared H100.", "rev-vdW-DF2 relaxation of a slab, 4 runs (60 to 64 atoms): 35 to 165 s each on 16 vCPUs (Intel Xeon).", "rev-vdW-DF2 single point on a slab, with a search for lower electronic states, 3 runs (60 to 64 atoms): 17 to 214 s each on 16 vCPUs (AMD EPYC, Intel Xeon).", "r²SCAN+rVV10 single point on a slab, with a search for lower electronic states, 2 runs (60 to 64 atoms): 61 to 69 s each on 16 vCPUs (AMD EPYC).", "optB88-vdW single point on a slab, with a search for lower electronic states, 2 runs (60 to 64 atoms): 52 to 101 s each on 16 vCPUs (Intel Xeon).", "RPBE single point on a slab, with a search for lower electronic states, 2 runs (60 to 64 atoms): 29 to 34 s each on 16 vCPUs (Intel Xeon).", "rev-vdW-DF2 force constants of an adsorbate by finite differences in the DFT code (64 atoms): 553 s on 16 vCPUs (Intel Xeon)."]}